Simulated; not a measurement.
{"formula": "RbNaTe", "space_group": "P4/nmm", "property": "refractive index and optical absorption", "method": {"name": "r²SCAN+rVV10 by independent particles, moved to HSE06's gap, without excitons, local fields, phonons or spin–orbit coupling", "program": "dft", "known_error": "In our tests on 54 crystals with direct gaps over 1.2 eV, it missed the refractive index measured below the gap by 3% on average, while Abbe numbers were about a quarter too high, and absorption near the edge was often only half the measured."}, "notes": ["If p, d or f levels of Te form a band edge, spin–orbit coupling mixes them, which can shrink the spread between polarisations.", "The onsets share the error of HSE06's gap. In our tests on 150 semiconductors to which it gave 1 to 4 eV, HSE06 missed the measured gap by 0.3 eV on average, and was up to about 1 eV too narrow in ionic ones.", "The remaining notes are on the crystal's structure and ground state.", "The gap in r²SCAN+rVV10 is typically 20 to 30% too narrow, by our tests.", "With spin–orbit coupling a gap in r²SCAN+rVV10 is usually too narrow, so it needn't be nearer the real one than the gap without."], "caution": "Some of these results are doubtful; see the notes after them.", "structure": {"origin_choice": 2, "cell": {"a": 5.141, "c": 8.31}, "sites": [["Rb", "2c", 0.25, 0.25, 0.3447], ["Na", "2a", 0.75, 0.25, 0], ["Te", "2c", 0.25, 0.25, 0.7862]], "relaxed_in": "r²SCAN+rVV10", "starting_structure": "a calculated one, made by putting other elements into a structure from the Materials Project or the Crystallography Open Database and relaxing it with the learned potential PET-OMat"}, "values": {"refractive_index_at_long_wavelengths": 2.03, "electronic_permittivity": 4.12, "refractive_index_at_589_nm": 2.16, "refractive_index_at_589_nm_by_polarisation": {"across c": 2.15, "along c": 2.18}, "birefringence_at_long_wavelengths": 0.024, "birefringence_at_589_nm": 0.029, "abbe_number": 9.5, "onset_of_direct_absorption_at_1_per_μm_eV": 2.89, "onset_above_band_gap_eV": 0.07, "onset_of_direct_absorption_at_10_per_μm_eV": 3.86, "direct_absorption_at_589_nm_per_μm": 0, "efficiency_of_an_ideal_solar_cell_0.5_μm_thick_by_direct_absorption_percent": 5.6}, "ground_state": {"method": "r²SCAN+rVV10", "program": "dft", "energy_above_hull_meV_per_atom": 0, "magnetic_order": "none"}, "notes_on_the_results": {"notes": ["Every transition is moved up by 0.29 eV, which makes the least direct gap 2.85 eV, as in HSE06. The band gap in HSE06 is 2.82 eV, and without phonons nothing is absorbed between the two.", "The transition across r²SCAN+rVV10's least direct gap, at Γ, is allowed: its Kane energy 2|p|²/m is 4.93 eV, as a mean over polarisations (7.4 across c and 0.00 along c). That is summed over the 2 transitions within about 0.03 eV of the lowest.", "Some polarisation reaches 1 per μm at 2.87 eV, and at 3.06 eV all of them do, a spread of 0.19 eV. By axis, it is first reached at 2.87 eV across c and 3.06 eV along c.", "Up to 10 eV, the mean ε₂, smoothed by 0.1 eV, has peaks of 10 at 4.8 eV and 7.5 at 5.7 eV.", "Sunlight (AM1.5G) offers 2.9 mA/cm² above the band gap of 2.82 eV, of which a film 500 nm thick on a mirror, with no reflection at its front, absorbs 2.4. With only the radiative loss of a perfect absorber with that gap, a film's efficiency would be 5.6%.", "Spin–orbit coupling, which is left out, narrows the least direct gap by 0.25 eV, and may move the onsets by as much. The Abbe number would be lower, with the edge so near to blue light."]}, "run_times": {"this_property": ["HSE06 single point with band energies (6 atoms, 75 k-points, bands at 3 k-points): 13 s on 16 vCPUs (Intel Xeon).", "r²SCAN+rVV10 single point with independent-particle optics (6 atoms, 72 k-points, 72 bands, k·p interpolation between the k-points): 31 s on 4 vCPUs (Intel Xeon).", "r²SCAN+rVV10 single point with independent-particle optics (6 atoms, 72 k-points, 1 k-point for the optics, 16 empty bands): 19 s on 4 vCPUs (Intel Xeon).", "Together these used 6.8 vCPU-minutes."]}}